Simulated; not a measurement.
{"material": "amorphous SiO₂/largely crystalline HfO₂ with an oxide layer of 75% Ga and 25% Tl", "family": "dipole layers between amorphous silica and largely crystalline hafnia", "design": {"dopant": "Tl", "codopant": "Ga", "share": 75}, "added_cations_1e14_per_cm2": {"Ga": 5.44, "Tl": 1.81}, "method": "Learned potentials made this structure. NEP89 quenched the two films, and PET-MAD relaxed them, and then, with every mass set to 25 u, melted the middle of the stack at 5000 K, held it at 3200 K for 4.5 ps, cooled it to 1400 K in 9 ps and then to 100 K, and relaxed it. r²SCAN at 500 eV (PAW, Γ point, dipole correction) then relaxed it for up to 12 steps, towards 0.12 eV/Å. Atoms tagged 0 stayed where the potentials put them, and those tagged 2 moved as one body. The undoped stacks' and crystalline oxides' values were calculated beforehand in the DFT code, with the same PAW files. A threshold shift is the vacuum step of a blank, which is the same stack with a layer of HfO₂, less this stack's.", "check_against_measurements": "This method missed its check: for six elements, differences between mean shifts were 0.32 V off, where 0.25 was allowed and predicting no change gives 0.44. That supports a large change's direction, and not its size. The other quantities are unchecked. No measured shift was compared for Ga. No measured shift was compared for Tl.", "limits": "There is no silicon channel, gate metal or fixed charge, and the layer was put at the interface by hand. The potentials have no explicit long-range electrostatics. PET-MAD's energies favour large dipoles more than r²SCAN's do, so it probably exaggerates differences between layers. The slab's free faces can set its gap. The melt's height is fixed by an assumed volume for each oxide, which the added thickness mostly repeats.", "note": "This is one small glass. Its step scatters from glass to glass by 0.6 to 1.2 V, depending on the layer, so only the mean of many is a prediction. A state's shares are as the DFT code divides it among the atoms, and another division would give other shares.", "zero_of_the_shifts": "The blank only adds HfO₂ to HfO₂, which should shift nothing, yet its vacuum step lies 0.26 ± 0.05 V from that of the stack with no layer, for an unknown cause. So the zero of these shifts is unsure by about that much, and those from the blank were mostly more negative than the measured ones.", "threshold_shift_of_all_cells_V": {"mean": -0.435, "standard_error": 0.077, "cells": 125, "mean_from_the_stack_with_no_layer": -0.174}, "r2SCAN": {"vacuum_step_hafnia_less_silica_eV": -1.673, "slab_gap_eV": 3.864, "highest_filled_state_shares": {"O": 0.56, "Si": 0.01, "Hf": 0.03, "Tl": 0.39, "Ga": 0.01}, "lowest_empty_state_shares": {"O": 0.52, "Si": 0.02, "Hf": 0.19, "Tl": 0.02, "Ga": 0.25}, "threshold_shift_V": 0.278, "largest_force_left_eV_per_angstrom": 0.074, "dopants": {"Ga": {"effective_coordination_number": 3.97, "oxygen_bond_angstrom": 1.862, "share_of_its_oxygens_on_Si": 0.33, "share_of_its_oxygens_on_Hf": 0.67}, "Tl": {"effective_coordination_number": 5.25, "oxygen_bond_angstrom": 2.744, "share_of_its_oxygens_on_Si": 0.45, "share_of_its_oxygens_on_Hf": 0.73}}, "Si_O_Si_bridges": 43, "oxygens_on_one_Si": 10, "O_O_bonds": 0}, "structure_from_the_learned_potentials": {"cell_angstrom": [10.5, 10.5, 29.0], "elements": "O O Si O Si O O O O O Si Si O O O O O O O Si O O Si O O O O O Si O O O O Si O Si O Si O O Si O O O Si O O O Si O Si Si Si Si Si O O O O O O O O O Si Si Si Si O Si O Si O O O Hf O O O O O O O Hf Hf O O O O O Hf Hf O O O O O O Hf Hf O O Hf O Hf O O Hf Hf O Hf Hf O O Hf O Hf O O Hf O O O O O O Hf O Hf O O Hf O O O Hf O Hf Hf O O Hf Hf O O Tl O O Tl O Ga O O Ga Ga Ga O O Ga O O Ga", "tags": "111011001000011111000100110010101011101010011011010000000011000001111111212212121112222111212211112111111221122112221222212122221122111211222112111111111111111111", "positions_angstrom": [[0.484, 5.91, 12.24], [10.315, 4.734, 9.804], [1.234, 0.66, 9.393], [2.556, 7.418, 8.848], [9.616, 2.517, 12.52], [7.871, 6.188, 13.959], [2.048, 0.667, 8.021], [3.734, 3.728, 6.087], [1.311, 9.634, 9.954], [0.396, 8.59, 7.803], [4.088, 7.032, 8.498], [5.14, 9.681, 6.968], [4.251, 5.845, 7.41], [0.753, 2.844, 12.397], [4.928, 10.302, 11.88], [8.748, 3.837, 12.947], [0.301, 7.304, 10.08], [4.846, 7.774, 12.496], [7.866, 5.01, 7.698], [4.957, 4.532, 6.772], [5.914, 10.472, 8.17], [8.107, 0.025, 9.622], [1.022, 4.642, 8.661], [4.654, 8.32, 7.708], [6.037, 2.187, 11.658], [6.195, 8.775, 10.2], [7.579, 8.41, 7.999], [7.849, 2.363, 8.438], [7.468, 4.726, 13.463], [9.134, 9.117, 5.926], [6.801, 4.004, 14.779], [1.551, 3.405, 7.749], [7.069, 4.132, 10.088], [1.189, 8.236, 9.151], [7.182, 8.898, 12.607], [10.135, 6.041, 10.844], [7.472, 9.387, 15.56], [7.139, 3.821, 8.518], [4.461, 3.929, 10.627], [9.204, 5.132, 5.555], [3.592, 5.274, 10.57], [6.347, 9.361, 5.893], [3.873, 10.435, 6.295], [2.314, 4.963, 9.63], [5.798, 8.921, 11.788], [7.524, 7.031, 5.812], [6.255, 4.745, 12.393], [10.277, 1.261, 9.006], [2.306, 0.413, 6.437], [1.954, 1.521, 10.541], [7.704, 5.474, 6.15], [7.001, 9.549, 8.993], [0.225, 5.644, 5.943], [2.143, 3.384, 6.207], [7.676, 8.526, 6.374], [5.615, 3.677, 7.989], [6.231, 4.824, 5.743], [2.024, 1.841, 5.704], [4.58, 6.414, 9.899], [8.99, 2.033, 11.085], [0.423, 7.21, 5.487], [0.58, 5.734, 7.537], [1.295, 9.807, 5.772], [1.266, 4.502, 5.378], [0.193, 8.676, 6.212], [3.833, 6.748, 13.246], [5.956, 3.728, 11.179], [8.769, 1.499, 9.55], [8.652, 6.508, 11.248], [4.989, 1.285, 12.53], [3.549, 2.092, 12.52], [1.991, 1.744, 12.144], [9.163, 6.858, 21.787], [9.533, 1.486, 13.794], [7.413, 9.611, 23.56], [5.666, 8.322, 23.181], [2.007, 8.113, 17.567], [2.167, 4.338, 21.597], [0.32, 0.28, 19.902], [3.917, 1.928, 23.619], [9.794, 7.435, 16.665], [0.493, 5.564, 19.954], [1.726, 5.217, 17.688], [9.169, 3.08, 23.185], [0.415, 0.494, 22.086], [5.671, 4.33, 21.6], [0.419, 1.928, 23.614], [6.172, 5.533, 17.378], [0.425, 3.037, 19.665], [9.107, 2.418, 18.133], [9.164, 8.323, 23.179], [9.217, 9.426, 19.43], [3.91, 9.612, 23.555], [7.414, 7.171, 23.607], [0.822, 1.911, 16.176], [7.015, 1.728, 16.449], [2.166, 0.15, 17.946], [3.998, 5.016, 19.868], [7.415, 5.739, 22.081], [2.308, 9.25, 19.444], [7.498, 0.195, 19.897], [5.698, 0.106, 17.912], [9.402, 9.047, 15.768], [5.323, 2.628, 18.708], [0.487, 6.711, 18.1], [3.912, 7.173, 23.607], [3.915, 4.368, 23.553], [7.173, 1.666, 18.449], [6.047, 0.223, 15.672], [0.41, 9.614, 23.551], [3.913, 5.742, 22.081], [2.134, 4.304, 19.437], [9.106, 5.564, 18.177], [7.419, 1.926, 23.622], [3.916, 0.494, 22.093], [0.417, 4.369, 23.548], [3.931, 1.539, 17.689], [5.669, 9.581, 21.602], [2.166, 6.861, 21.783], [5.669, 3.077, 23.187], [2.168, 1.609, 21.799], [3.934, 0.222, 19.914], [5.665, 6.855, 21.79], [4.023, 8.21, 19.407], [2.162, 9.584, 21.597], [9.167, 4.334, 21.597], [2.168, 3.08, 23.183], [5.668, 1.605, 21.806], [5.58, 9.365, 19.518], [3.934, 10.461, 16.089], [9.166, 1.609, 21.801], [7.416, 0.492, 22.094], [0.812, 9.768, 15.418], [7.416, 3.121, 19.824], [7.427, 8.232, 18.927], [2.164, 8.325, 23.176], [5.583, 1.099, 14.008], [0.517, 1.544, 18.221], [0.414, 5.744, 22.075], [7.42, 4.367, 23.555], [9.159, 9.584, 21.6], [9.19, 4.05, 19.534], [5.308, 4.661, 15.833], [0.415, 7.173, 23.603], [0.345, 8.212, 19.518], [9.134, 3.618, 15.849], [9.527, 10.218, 17.614], [7.175, 5.56, 19.973], [1.92, 4.115, 15.319], [3.28, 5.737, 12.088], [8.306, 7.5, 12.765], [1.643, 0.536, 13.148], [4.443, 5.918, 14.534], [7.434, 6.442, 18.371], [0.631, 0.956, 14.596], [0.83, 7.326, 13.273], [4.195, 3.066, 16.311], [2.504, 7.543, 13.841], [2.365, 9.502, 16.393], [9.816, 8.205, 13.764], [2.428, 2.566, 18.451], [5.738, 4.214, 19.713]]}, "structure_after_r2SCAN": {"cell_angstrom": [10.5, 10.5, 29.0], "elements": "O O Si O Si O O O O O Si Si O O O O O O O Si O O Si O O O O O Si O O O O Si O Si O Si O O Si O O O Si O O O Si O Si Si Si Si Si O O O O O O O O O Si Si Si Si O Si O Si O O O Hf O O O O O O O Hf Hf O O O O O Hf Hf O O O O O O Hf Hf O O Hf O Hf O O Hf Hf O Hf Hf O O Hf O Hf O O Hf O O O O O O Hf O Hf O O Hf O O O Hf O Hf Hf O O Hf Hf O O Tl O O Tl O Ga O O Ga Ga Ga O O Ga O O Ga", "tags": "111011001000011111000100110010101011101010011011010000000011000001111111212212121112222111212211112111111221122112221222212122221122111211222112111111111111111111", "positions_angstrom": [[0.429, 5.847, 12.204], [10.294, 4.705, 9.775], [1.207, 0.647, 9.362], [2.556, 7.418, 8.848], [9.616, 2.486, 12.464], [7.822, 6.158, 13.858], [2.048, 0.667, 8.021], [3.734, 3.728, 6.087], [1.299, 9.635, 9.956], [0.396, 8.59, 7.803], [4.088, 7.032, 8.498], [5.14, 9.681, 6.968], [4.251, 5.845, 7.41], [0.754, 2.823, 12.382], [4.839, 10.26, 11.74], [8.738, 3.804, 12.878], [0.317, 7.29, 10.091], [4.781, 7.763, 12.454], [7.866, 5.01, 7.698], [4.957, 4.532, 6.772], [5.914, 10.472, 8.17], [8.087, 0.019, 9.649], [1.022, 4.642, 8.661], [4.654, 8.32, 7.708], [6.0, 2.125, 11.523], [6.179, 8.728, 10.152], [7.579, 8.41, 7.999], [7.849, 2.363, 8.438], [7.452, 4.678, 13.4], [9.134, 9.117, 5.926], [6.808, 3.938, 14.717], [1.551, 3.405, 7.749], [7.057, 4.14, 10.081], [1.189, 8.236, 9.151], [7.104, 8.882, 12.557], [10.102, 6.015, 10.796], [7.464, 9.164, 15.397], [7.139, 3.821, 8.518], [4.429, 3.911, 10.586], [9.204, 5.132, 5.555], [3.58, 5.264, 10.548], [6.347, 9.361, 5.893], [3.873, 10.435, 6.295], [2.294, 4.975, 9.629], [5.733, 8.891, 11.716], [7.524, 7.031, 5.812], [6.203, 4.661, 12.374], [10.248, 1.207, 8.937], [2.306, 0.413, 6.437], [1.916, 1.567, 10.466], [7.704, 5.474, 6.15], [7.001, 9.549, 8.993], [0.225, 5.644, 5.943], [2.143, 3.384, 6.207], [7.676, 8.526, 6.374], [5.615, 3.677, 7.989], [6.231, 4.824, 5.743], [2.024, 1.841, 5.704], [4.573, 6.407, 9.902], [9.012, 2.028, 11.03], [0.423, 7.21, 5.487], [0.58, 5.734, 7.537], [1.295, 9.807, 5.772], [1.266, 4.502, 5.378], [0.193, 8.676, 6.212], [3.792, 6.727, 13.207], [5.922, 3.686, 11.124], [8.764, 1.48, 9.517], [8.607, 6.484, 11.151], [4.957, 1.231, 12.407], [3.529, 2.061, 12.466], [1.977, 1.722, 12.066], [9.192, 6.6, 21.541], [9.519, 1.416, 13.699], [7.443, 9.353, 23.314], [5.695, 8.064, 22.935], [2.023, 7.904, 17.31], [2.197, 4.08, 21.351], [0.354, 0.043, 19.677], [3.946, 1.67, 23.373], [9.804, 7.266, 16.457], [0.519, 5.348, 19.704], [1.759, 5.006, 17.442], [9.199, 2.822, 22.939], [0.444, 0.236, 21.84], [5.7, 4.072, 21.354], [0.448, 1.67, 23.368], [6.125, 5.301, 17.29], [0.45, 2.834, 19.439], [9.13, 2.206, 17.923], [9.193, 8.065, 22.933], [9.244, 9.201, 19.209], [3.94, 9.354, 23.309], [7.444, 6.913, 23.361], [0.875, 1.777, 16.013], [7.055, 1.517, 16.226], [2.188, -0.066, 17.711], [4.025, 4.798, 19.637], [7.444, 5.481, 21.835], [2.338, 9.022, 19.19], [7.515, -0.033, 19.664], [5.711, -0.101, 17.664], [9.398, 8.897, 15.607], [5.343, 2.4, 18.464], [0.509, 6.494, 17.856], [3.942, 6.915, 23.361], [3.944, 4.11, 23.306], [7.199, 1.439, 18.213], [6.073, 0.022, 15.456], [0.44, 9.356, 23.305], [3.943, 5.483, 21.835], [2.16, 4.09, 19.193], [9.122, 5.356, 17.932], [7.448, 1.668, 23.376], [3.945, 0.236, 21.847], [0.446, 4.111, 23.302], [3.938, 1.358, 17.418], [5.698, 9.323, 21.356], [2.195, 6.603, 21.537], [5.699, 2.818, 22.941], [2.197, 1.35, 21.552], [3.957, -0.032, 19.682], [5.694, 6.597, 21.544], [4.053, 7.981, 19.127], [2.192, 9.326, 21.351], [9.197, 4.075, 21.351], [2.197, 2.822, 22.937], [5.698, 1.347, 21.559], [5.59, 9.148, 19.264], [3.943, 10.27, 15.84], [9.195, 1.351, 21.555], [7.446, 0.234, 21.848], [0.801, 9.633, 15.233], [7.423, 2.913, 19.574], [7.463, 8.018, 18.69], [2.193, 8.067, 22.93], [5.598, 1.012, 13.852], [0.55, 1.343, 18.021], [0.444, 5.485, 21.829], [7.449, 4.109, 23.309], [9.188, 9.326, 21.354], [9.2, 3.832, 19.29], [5.258, 4.541, 15.701], [0.445, 6.915, 23.357], [0.362, 7.981, 19.273], [9.17, 3.483, 15.695], [9.528, 10.049, 17.419], [7.238, 5.338, 19.75], [1.936, 4.0, 15.024], [3.235, 5.71, 12.064], [8.234, 7.473, 12.655], [1.618, 0.454, 12.982], [4.42, 5.888, 14.472], [7.466, 6.237, 18.154], [0.625, 0.827, 14.447], [0.797, 7.302, 13.162], [4.168, 2.921, 16.096], [2.453, 7.508, 13.811], [2.38, 9.306, 16.142], [9.768, 8.175, 13.594], [2.478, 2.335, 18.285], [5.762, 4.01, 19.443]]}, "run_times": ["melt and quench of 2 cells with the learned potential PET-MAD, 64 runs (162 atoms): 3,101 to 7,456 s each on 4 vCPUs (AMD EPYC, Intel Xeon).", "r²SCAN relaxation, 126 runs (162 atoms): 112 to 1,014 s each on 16 vCPUs (AMD EPYC, Intel Xeon).", "HSE06 single point, 4 runs (162 atoms): 435 to 557 s each on 16 vCPUs (AMD EPYC)."]}